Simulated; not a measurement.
{"formula": "AgPb2Cl6", "space_group": "P4_2/mnm", "property": "orbital make-up of the electronic states", "method": {"name": "r²SCAN+rVV10, with Löwdin's projections of the states", "program": "our DFT code", "known_error": "In our tests on 61 crystals, our DFT code and VASP agreed within 0.05 eV on a centre and 1 point on a share nine times in ten, but another choice of orbitals often changes a share by 10 to 60% of itself, and typically moves a centre by 0.1 eV, or by 0.3 for an early metal's d and 0.7 for a metal's p."}, "notes": ["Our DFT code projects the states on free atoms' orbitals, made orthogonal by Löwdin's method, and our own script averages over energy, so counts and shares are approximate.", "A shell's centre is the mean energy of the middle 80% of its filled states, over all its element's atoms, and its marks are the means around their 10% and 90% points. Its count includes its share of the bonds, so a formally empty shell has one too.", "Energies are from the Fermi level, and states are counted down to −12 eV, or −17 for Pb 6s, Pb 6p and Cl 3p. A shell may have gaps between its marks, so its centre is a mean and needn't be a level. Weight in a distant band can pull a mark far out, and the centre too.", "Densities of states are of both spins, and are converged to about 5%, except beside narrow peaks and in dips. Those at the Fermi level are averaged over about 0.1 eV, so beside a steep edge they take in its tail.", "The rest of the states lies in shells that aren't named, such as most elements' outer s, or in no orbital, as between the atoms. Most metals' empty p shells aren't projected on, so their neighbours' counts and shares take in part of that weight.", "These states are calculated without spin–orbit coupling, which would split Pb 6p."], "caution": "The crystal's structure or ground state is in some doubt; see the notes after the results.", "structure": {"cell": {"a": 6.487, "c": 12.448}, "sites": [["Ag", "2a", 0, 0, 0], ["Pb", "4e", 0, 0, 0.3331], ["Cl", "4f", 0.2938, 0.2938, 0], ["Cl", "8j", 0.3048, 0.3048, 0.3488]], "relaxed_in": "r²SCAN+rVV10", "starting_structure": "a calculated one from the Alexandria database"}, "values": {"filled_shells": {"Ag 4d": {"electrons_per_atom": 9.7, "centre_eV": -2.64, "lower_mark_eV": -4.1, "upper_mark_eV": -0.8}, "Pb 6s": {"electrons_per_atom": 1.9, "centre_eV": -6.37, "lower_mark_eV": -8.7, "upper_mark_eV": -0.8}, "Pb 6p": {"electrons_per_atom": 1.3, "centre_eV": null, "lower_mark_eV": null, "upper_mark_eV": -1.8}, "Cl 3p": {"electrons_per_atom": 5.5, "centre_eV": -2.35, "lower_mark_eV": -4.2, "upper_mark_eV": -0.9}}, "states_at_the_fermi_level_per_eV_per_atom": 0.61, "mean_states_per_eV_per_atom_in_ranges_from_the_fermi_level": {"−1.5 to 0 eV": 0.77, "−0.3 to 0 eV": 0.55, "0 to 0.3 eV": 0.37, "0 to 1.5 eV": 0.074}, "shares_at_the_fermi_level_percent": {"Cl 3p": 62, "Ag 4d": 22, "Pb 6s": 13, "Pb 6p": 1, "the rest": 2}, "states_at_the_fermi_level_per_eV_per_atom_of_its_element": {"Ag 4d": 1.21, "Pb 6s": 0.36, "Pb 6p": 0.033, "Cl 3p": 0.57}}, "ground_state": {"method": "r²SCAN+rVV10", "program": "our DFT code", "energy_above_hull_meV_per_atom": 86, "magnetic_order": "none"}, "notes_on_the_results": {"notes": ["Part of Pb 6p lies far down, among the s bands, which pull its lower mark down to −14.7 eV, and can pull its centre too, which comes out at −5.18 eV, so neither is given as a value.", "Within 1.5 eV of the Fermi level the density of states, per eV and atom and averaged over about 0.1 eV, is highest (2.34) at the lower end of that range. Within 1.5 eV of the Fermi level it is lowest (0.000) at the upper end of that range.", "The remaining notes are on the crystal's structure and ground state.", "In our runs, under 1% of the halogen-rich crystals that began from a measured structure were metals without moments. So the real crystal may distort, split its valences or take moments, and have a gap, though HSE06 seldom opened one in such a metal's own structure."]}, "run_times": {"this_property": ["Our DFT code, r²SCAN+rVV10 single point with density of states (18 atoms, 108 k-points, 600-point k-mesh for the density of states): 45 s on 16 vCPUs (Intel Xeon)."]}}